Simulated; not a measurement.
{"formula": "CrSbO4", "space_group": "I-4m2", "property": "magnetocrystalline anisotropy and orbital moments", "method": {"name": "r²SCAN with spin–orbit coupling, in the projected form, by second variation", "program": "dft", "known_error": "On insulators with first-row d³ or high-spin d⁵ ions in our tests, it missed the measured anisotropy by up to 0.35 meV per magnetic atom. On eight of those in the DFT code, second variation missed by up to 0.13 meV, which was half of that crystal's measured value, and gave the wrong sign for one with a tiny anisotropy. r²SCAN has no unique form for spins that can tilt. On 60 random magnets with small cells, in the DFT code but with older PAW data and coarser k-meshes, the spin–orbit part in its multicollinear form, which we trust less, differed from the projected form's by a median of 21%, and had the other sign for 6. In the projected form, second variation came within 10% of self-consistent runs for 56 of the 58 of those that had both."}, "notes": ["These values belong to the calculated collinear order, which may well not be the real one, and another order would have others.", "Spin–orbit coupling is added to the collinear state by second variation. In r²SCAN the spin moments within atomic spheres are Cr ±2.43 μB. This calculation leaves out the U, so its moments and gap differ from the ground state's. Without spin–orbit coupling, and on a rough k-mesh, the gap is about 1.3 eV.", "The anisotropy is for 0 K, and includes the dipolar energy. We haven't tested the orbital moments against measurements.", "The remaining notes are on the crystal's structure and ground state.", "In our tests on oxides, the gap in r²SCAN with a U missed measured ones by 0.5 eV on average, and was about as often too wide as too narrow.", "r²SCAN+U can choose the wrong magnetic order, or give one to a crystal that really has none."], "caution": "Some of these results are doubtful; see the notes after them.", "structure": {"cell": {"a": 3.913, "c": 9.465}, "sites": [["Cr", "2a", 0, 0, 0], ["Sb", "2c", 0, 0.5, 0.25], ["O", "4e", 0, 0, 0.2099], ["O", "4f", 0, 0.5, 0.0434]], "relaxed_in": "r²SCAN+U (U = 1 eV on Cr)", "starting_structure": "a calculated one from the Materials Project"}, "values": {"anisotropy_constant_MJ_per_m3": -0.11, "anisotropy_energy_meV_per_magnetic_atom": -0.048, "easy_plane_at_right_angles_to": "c", "direction_is_clear_of_the_known_error": false, "orbital_moments_μB": {"spins along c": {"Cr": -0.025}, "spins along a": {"Cr": -0.026}}}, "ground_state": {"method": "r²SCAN+U", "program": "dft", "energy_above_hull_meV_per_atom": 104, "magnetic_order": "antiferromagnetic"}, "notes_on_the_results": {"notes": ["In the calculated order, spins are parallel out to 3.91 Å, and opposed in all of the Cr–Cr pairs at 5.48 Å and in none at 5.53 Å. The real crystal's pattern can be another.", "The spins come out lying in the plane at right angles to c. Along c they cost 0.048 meV per magnetic atom more, so K = −0.106 MJ/m³. K is less than semilocal functionals usually miss by in an insulator, so which direction is easier isn't settled.", "In meV per magnetic atom, the energy along a less that along c is made of +0.005 from spin–orbit coupling in second variation and −0.053 from the dipolar fields between the atoms (without a sample's shape). Half the change in each element's spin–orbit energy is Cr +0.015, Sb −0.009, O +0.000. That splits what two elements cause together equally between them, and would add up to the first part if second order were exact.", "Orbital moments are means over a site's atoms, projected on orthogonalised (Löwdin) atomic orbitals, in second variation, and positive where parallel to the atom's spin.", "The dipolar part is summed over the spin density of the run without spin–orbit coupling. It leaves out each atom's field on itself, taking an atom to be all the points that lie nearest to it. With touching spheres as the atoms, it would be −0.055 meV per magnetic atom, in place of −0.053.", "In its projected form, r²SCAN sees the spin density only along the direction that is being tested, so a tilt of the spins away from that direction has no exchange field.", "The finest k-mesh has 512 points, with a smearing of 0.05 eV. The directions are compared by their free energies at that smearing. The PAW data and the cutoff, of 594 eV, are the defaults of the DFT code.", "The remaining notes are on the crystal's structure and ground state.", "The crystal lies 104 meV per atom above another structure of this formula, one built by analogy with a form of VSbO₄, in space group I4_1md."]}, "run_times": {"this_property": ["r²SCAN single point (12 atoms, 64 k-points, spin-polarised): 19 s on 4 vCPUs (Intel Xeon).", "NumPy and SciPy, dipolar sum over the spin density: 8 s on 4 vCPUs (Intel Xeon).", "r²SCAN single point with force-theorem magnetic anisotropy, continued from the converged state, 2 runs (12 atoms, 64 k-points, spin-polarised): 62 s and 2.8 min (512-point k-mesh for the non-self-consistent bands) on 4 vCPUs (Intel Xeon).", "Together these used 17 vCPU-minutes."]}}